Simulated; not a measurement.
{"subject": "Diffusion of one Sb adatom on TiN(111), with a full layer of F in the places of the next N", "series": ["Adatoms on TiN(111), with a full layer of F in the places of the next N, in which the adatom changes"], "substrate": "The cell has Ti₄₈F₁₂N₃₆O₁₂ and one adatom, in 10.35 × 10.35 Å at 120°, and is 24.9 Å high. The slab was cut from the bulk crystal, with 7 atomic layers, of which 4 are Ti. The lowest 3 are held at the bulk's places. A held layer of O covers its back. Its lattice constants are r²SCAN+rVV10's. The full, ordered layer is an idealised ending. The clean slab was relaxed in each semilocal method, also from one random shake, which found nothing lower by over 0.02 eV.", "method": {"r²SCAN+rVV10": "Plane-wave PAW in the DFT code, with a cutoff of 570 eV (the middle of a smooth one), 3 × 3 k-points centred on Γ, Gaussian smearing of 0.15 eV extrapolated to zero, and a dipole correction. Spin is collinear, with a free moment. Each site and saddle is converged to 0.03 eV/Å on DFT's own forces, and each saddle's DFT curvature along its path is negative or nearly zero, unless a doubt says otherwise. Forces had an SCF tolerance of 1e-6 eV an atom, which is looser than the default. Each energy had the default, and the program's search for lower electronic states.", "rev-vdW-DF2": "Converged in the same way in the same cell, with a cutoff of 510 eV. r²SCAN+rVV10's points didn't give its barriers, so it had a search of its own, from those paths.", "RPBE": "Converged in the same way in the same cell, with a cutoff of 510 eV. r²SCAN+rVV10's points didn't give its barriers, so it had a search of its own, from those paths.", "search": "The learned potential PET-MAD-S v1.6.0 and then PET-OMat-S v1.0.0, corrected to this case's 208 r²SCAN+rVV10 points, proposed the structures. From 6 unlike places it found 4 sites and traced 2 paths between sites. Exchange with the surface's atoms isn't covered. Every energy here is DFT's, but which sites a saddle joins, and the stability of each point in other directions, rest on that corrected potential. Two uncorrected potentials also relaxed starts on and between the surface's caps, and gave no new low site.", "left_out": "The energies have no zero-point or thermal part, and no spin–orbit coupling. The cell is neutral, and the surface has no defects but those named."}, "known_errors": ["Against 87 measured barriers on flat faces, mostly of metals, r²SCAN+rVV10's median error is 26% (0.08 eV), more often too high than too low, which misses our mark of 20%. Between cases that share an adatom or a substrate and differ by over 0.1 eV, it has the right order in 169 of 186 pairs, with a mean error of 47% of the mean difference. The measurements have errors too, and those of different laboratories sometimes differ severalfold. Only 9 of them aren't on metals (Ge(001), Si(001), TiO2(110), graphene), and there the median error is 31% (0.09 eV), or 26% in PBEsol.", "Against 26 measured adsorption energies of metal atoms, nearly all on metals, r²SCAN+rVV10's median error is 26% (0.53 eV; always guessing the measured median gives 15%), and it binds too strongly in 21. That misses our mark of 10%.", "A harder search from other starts, begun on another potential, was made for 19 random cases of this sort (4 slower ones, on the less symmetric faces above all, had not ended, and may do worse). It changed 1 of 18 barriers by over 0.03 eV (+0.12 eV), and 3 more had a value in only one of the searches. Rearranged structures are only met by chance, and it met one over 0.1 eV below the usual search's lowest in 4 of those cases. In one its lowest site was 0.1 eV (3%) lower.", "Thicker or wider slabs of this sort weren't tried with an adatom."], "meanings": "An adsorption energy is from the clean slab and the free atom, and is negative where the atom binds. A barrier for hopping is the highest saddle on the lowest route that was found from the adatom's lowest site to a copy of it, less that site's energy. A structure counts as rearranged, and not as a site, if an atom of the slab has left its place, or if the adatom lies over 2 Å below where it would touch the slab from above (by covalent radii). The capping F isn't counted in that height, so a site may lie between the caps or under them. At a site no such F has come off the slab.", "doubts": ["Some of these results are doubtful; see the notes after them."], "energies_eV": {"barrier for hopping, in the easiest direction": {"rev-vdW-DF2": 0.002}, "adsorption energy": {"r²SCAN+rVV10": -0.15, "rev-vdW-DF2": -0.148, "RPBE": -0.02}, "adsorption energy in the rearranged structure": {"r²SCAN+rVV10": -0.676}}, "not_found": ["r²SCAN+rVV10 has no barrier for hopping in the easiest direction, as it didn't converge on a saddle at the top of the path.", "RPBE has no barrier for hopping in the easiest direction, as it didn't converge on the starting site."], "agreement_between_methods": ["The adsorption energy spans 0.130 eV among these 3 methods, or 123% of their mean size.", "They agree on the sign of each energy that more than one of them gives."], "sites_and_saddles_in_r²SCAN+rVV10": {"lowest site": {"nearest_neighbours_A": "3 F at 3.64, 1 Ti at 4.45", "height_over_the_clean_slab's_outermost_atom_A": 3.2, "most_displaced_atom_of_the_slab": "F, by 0.01 Å", "adatom's_Bader_charge_e": 0.04, "adatom's_Hirshfeld_moment_muB": 2.88, "cell's_moment_muB": 3.0, "change_in_the_work_function_eV": 0.02, "atoms_around_the_adatom_A": "Sb 0.00 0.00 0.00; F -0.87 -1.50 -3.20; F 1.73 0.00 -3.20; F -0.87 1.50 -3.20; Ti -0.01 0.00 -4.45; F 1.72 -2.99 -3.19; F 1.72 2.99 -3.19; F -3.45 0.00 -3.19"}, "other site 1": {"energy_over_the_lowest_site_eV": 0.0, "nearest_neighbours_A": "3 F at 3.64", "height_over_the_clean_slab's_outermost_atom_A": 3.2, "most_displaced_atom_of_the_slab": "F, by 0.01 Å", "adatom's_Bader_charge_e": 0.04, "adatom's_Hirshfeld_moment_muB": 2.88, "cell's_moment_muB": 2.99, "change_in_the_work_function_eV": 0.03, "atoms_around_the_adatom_A": "Sb 0.00 0.00 0.00; F 0.87 1.49 -3.20; F -1.73 -0.01 -3.20; F 0.87 -1.50 -3.20; F -1.72 2.98 -3.19; F 3.45 0.00 -3.19; F -1.72 -2.99 -3.19"}, "other site 2": {"energy_over_the_lowest_site_eV": 0.007, "nearest_neighbours_A": "1 F at 3.36, 1 F at 3.89, 2 F at 4.18", "height_over_the_clean_slab's_outermost_atom_A": 3.22, "most_displaced_atom_of_the_slab": "F, by 0.04 Å", "adatom's_Bader_charge_e": 0.04, "adatom's_Hirshfeld_moment_muB": 2.88, "cell's_moment_muB": 3.0, "change_in_the_work_function_eV": 0.03, "atoms_around_the_adatom_A": "Sb 0.00 0.00 0.00; F 0.00 -0.80 -3.27; F -0.01 2.19 -3.21; F -2.58 0.70 -3.21; F 2.59 0.69 -3.21; Ti 0.88 0.72 -4.47"}, "rearranged structure": {"energy_over_the_lowest_site_eV": -0.526, "nearest_neighbours_A": "1 F at 2.06, 2 Ti at 2.76, 1 Ti at 2.99", "height_over_the_clean_slab's_outermost_atom_A": 1.17, "most_displaced_atom_of_the_slab": "F, by 1.96 Å, with its neighbours 1 Sb at 2.06, 1 Ti at 2.08 Å", "adatom's_Bader_charge_e": 0.0, "adatom's_Hirshfeld_moment_muB": 0.0, "change_in_the_work_function_eV": 0.36, "atoms_around_the_adatom_A": "Sb 0.00 0.00 0.00; F 1.03 1.78 -0.09; Ti 1.04 -1.07 -2.32; Ti -1.45 0.37 -2.32; Ti 1.02 1.77 -2.18; F 0.18 -2.78 -1.21; F -2.50 -1.24 -1.21; F 2.92 -1.19 -1.22; F -2.49 1.93 -1.22; N -0.65 -1.13 -3.47; F 3.06 1.88 -1.24; F 0.09 3.59 -1.24; Ti -1.56 -2.71 -2.43; N -0.63 1.86 -3.45; N 1.93 0.38 -3.45"}}, "in_the_other_searches": {"rev-vdW-DF2": {"lowest site": {"nearest_neighbours_A": "1 F at 3.62, 1 F at 3.65, 1 F at 3.66", "size_of_the_adatom's_moment_muB": 2.86}, "saddle of the easiest hop": {"nearest_neighbours_A": "1 F at 3.51, 1 F at 3.56, 1 F at 4.06, 1 F at 4.15", "size_of_the_adatom's_moment_muB": 2.86}}, "RPBE": {"lowest site": {"nearest_neighbours_A": "1 F at 4.59, 1 F at 4.71, 1 F at 4.78, 1 F at 5.47, 1 F at 5.59", "size_of_the_adatom's_moment_muB": 2.97}}}, "clean_surface": {"work_function_eV": {"r²SCAN+rVV10": 4.28, "rev-vdW-DF2": 4.67, "RPBE": 4.54}, "top_layer's_d_band_centre_from_the_Fermi_level_eV": {"r²SCAN+rVV10": {"Ti": 0.63}}}, "free_atom": {"moment_muB": {"r²SCAN+rVV10": 3.0, "rev-vdW-DF2": 3.0, "RPBE": 3.0}}, "notes_on_the_results": {"doubts": ["A barrier this small isn't resolved, and says only that the surface is flat to within about 0.01 eV.", "The search in rev-vdW-DF2 ended with a site or path that DFT hadn't converged and that might change a barrier.", "The search met a structure in which the atom has gone beneath the surface, or displaced or reacted with its atoms, and which is 0.53 eV lower in r²SCAN+rVV10 and 0.48 eV lower in rev-vdW-DF2. So any barriers are those of a metastable adatom, and the barrier to that structure, which wasn't calculated, may be lower.", "In r²SCAN+rVV10 a path between sites that is lower than the hop leads down into a rearranged structure, on the corrected potential. It wasn't counted as a hop, so the atom may well sink or react before it hops, and no rates are given."]}, "run_times": ["r²SCAN+rVV10 relaxation of a clean slab (108 atoms): 615 s on 16 vCPUs (AMD EPYC).", "search for sites and paths on the learned potential PET-MAD-S v1.6.0 (109 atoms): 267 s on 8 vCPUs (Intel Xeon).", "r²SCAN+rVV10 single points that steer the search in the DFT code, 7 runs (109 atoms): 10 to 26 s each on one H100.", "search for sites and paths on the learned potential PET-MAD-S v1.6.0, corrected to the DFT points so far, 3 runs (109 atoms): 244 to 888 s each on 8 vCPUs (AMD EPYC, Intel Xeon).", "r²SCAN+rVV10 points that settle a minimum, and its search for lower states, in the DFT code, 13 runs (109 atoms): 79 to 253 s each on one H100.", "r²SCAN+rVV10 points that settle a saddle, and its search for lower states, in the DFT code, 10 runs (109 atoms): 86 to 525 s each on one H100.", "search for sites between the caps, on the learned potential PET-MAD-S v1.6.0 (109 atoms): 84 s on 16 vCPUs (AMD EPYC).", "search for sites between the caps, on the learned potential PET-OMAD-S v1.0.0 (109 atoms): 42 s on 16 vCPUs (AMD EPYC).", "search for sites and paths on the learned potential PET-OMat-S v1.0.0, corrected to the DFT points so far, 29 runs (109 atoms): 138 to 2,816 s each on 8 vCPUs (AMD EPYC, Intel Xeon).", "r²SCAN+rVV10 single point of a clean slab, with the search for lower states, in the DFT code (108 atoms): 613 s on 16 vCPUs (AMD EPYC).", "r²SCAN+rVV10 states of a free atom in the DFT code (1 atoms): 58 s on 8 vCPUs (AMD EPYC).", "rev-vdW-DF2 relaxation of a clean slab, 2 runs (108 atoms): 41 to 285 s each on 16 vCPUs (AMD EPYC).", "rev-vdW-DF2 single point of a clean slab, with the search for lower states, in the DFT code (108 atoms): 246 s on 16 vCPUs (AMD EPYC).", "rev-vdW-DF2 states of a free atom in the DFT code (1 atoms): 109 s on 8 vCPUs (Intel Xeon).", "rev-vdW-DF2 points that settle a minimum, and its search for lower states, in the DFT code, 9 runs (109 atoms): 55 to 191 s each on one H100.", "rev-vdW-DF2 single points that steer the search in the DFT code, 4 runs (109 atoms): 13 to 31 s each on one H100.", "rev-vdW-DF2 points that settle a saddle, and its search for lower states, in the DFT code, 7 runs (109 atoms): 71 to 288 s each on one H100.", "RPBE relaxation of a clean slab, 2 runs (108 atoms): 29 to 284 s each on 16 vCPUs (AMD EPYC).", "RPBE single point of a clean slab, with the search for lower states, in the DFT code (108 atoms): 239 s on 16 vCPUs (AMD EPYC).", "RPBE states of a free atom in the DFT code (1 atoms): 24 s on 8 vCPUs (Intel Xeon).", "RPBE points that settle a minimum, and its search for lower states, in the DFT code, 13 runs (109 atoms): 57 to 239 s each on one H100.", "RPBE single points that steer the search in the DFT code, 6 runs (109 atoms): 14 to 21 s each on one H100.", "RPBE points that settle a saddle, and its search for lower states, in the DFT code, 18 runs (109 atoms): 44 to 229 s each on one H100.", "search for sites and paths on the learned potential PET-OMat-S v1.0.0, corrected to the DFT points so far (109 atoms): 1,347 s on 16 vCPUs (AMD EPYC)."]}